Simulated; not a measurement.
{"material": "amorphous SiO₂/largely crystalline HfO₂ with an oxide layer of 50% La and 50% Lu, at 10.9×10¹⁴ cations/cm²", "family": "thinner and thicker dipole layers between amorphous silica and largely crystalline hafnia", "design": {"dopant": "La", "codopant": "Lu", "share": 50, "cations": 12}, "added_cations_1e14_per_cm2": {"La": 5.44, "Lu": 5.44}, "method": "Learned potentials made this structure. NEP89 quenched the two films, and PET-MAD relaxed them, and then, with every mass set to 25 u, melted the middle of the stack at 5000 K, held it at 3200 K for 4.5 ps, cooled it to 1400 K in 9 ps and then to 100 K, and relaxed it. r²SCAN at 500 eV (PAW, Γ point, dipole correction) then relaxed it for up to 12 steps, towards 0.12 eV/Å. Atoms tagged 0 stayed where the potentials put them, and those tagged 2 moved as one body. The undoped stacks' and crystalline oxides' values were calculated beforehand in the DFT code, with the same PAW files. A threshold shift is the vacuum step of a blank, which is the same stack with a layer of HfO₂, less this stack's. The blank's layer has as many cations as this one. What HSE06 adds to the blank is taken from a blank with eight. No cell was tested for whether bonds still join the silica to the hafnia.", "check_against_measurements": "At this dose the method failed its check. With La, Al and Y, mean shifts from the blank were 0.37 V off, where predicting no shift gives 0.29, though the three came out in the measured order. From the stack with no layer, which wasn't the check's zero, they were 0.20 V off. The measured values were interpolated or scaled from other doses, and the other elements and quantities are unchecked at this one. Measured with La alone, in other stacks: −55 mV for each 10¹⁴/cm² (Suarez-Segovia et al., IEEE Electron Device Letters), and −0.35 V from a cap of unknown dose (Sato et al., VLSI Symposium 2008). No measured shift was compared for Lu.", "limits": "There is no silicon channel, gate metal or fixed charge, and the layer was put at the interface by hand. The potentials have no explicit long-range electrostatics. PET-MAD's energies favour large dipoles more than r²SCAN's do, so it probably exaggerates differences between layers. The slab's free faces can set its gap. The melt's height is fixed by an assumed volume for each oxide, which the added thickness mostly repeats.", "note": "This is one small glass. Its step scatters from glass to glass by 0.6 to 1.2 V, depending on the layer, so only the mean of many is a prediction. A state's shares are as the DFT code divides it among the atoms, and another division would give other shares.", "zero_of_the_shifts": "The blank only adds HfO₂ to HfO₂, which should shift nothing, yet its vacuum step lies 0.41 ± 0.05 V from that of the stack with no layer, for an unknown cause. So the zero of these shifts is unsure by about that much, and those from the blank were mostly more negative than the measured ones.", "threshold_shift_of_all_cells_V": {"mean": -0.626, "standard_error": 0.07, "cells": 127, "mean_from_the_stack_with_no_layer": -0.213}, "r2SCAN": {"vacuum_step_hafnia_less_silica_eV": -0.677, "slab_gap_eV": 4.147, "highest_filled_state_shares": {"O": 0.87, "Si": 0.0, "Hf": 0.01, "Lu": 0.08, "La": 0.03}, "lowest_empty_state_shares": {"O": 0.4, "Si": 0.0, "Hf": 0.59, "Lu": 0.0, "La": 0.0}, "threshold_shift_V": -1.169, "largest_force_left_eV_per_angstrom": 0.101, "dopants": {"La": {"effective_coordination_number": 5.26, "oxygen_bond_angstrom": 2.426, "share_of_its_oxygens_on_Si": 0.54, "share_of_its_oxygens_on_Hf": 0.27}, "Lu": {"effective_coordination_number": 4.94, "oxygen_bond_angstrom": 2.172, "share_of_its_oxygens_on_Si": 0.38, "share_of_its_oxygens_on_Hf": 0.46}}, "Si_O_Si_bridges": 40, "oxygens_on_one_Si": 16, "O_O_bonds": 0}, "structure_from_the_learned_potentials": {"cell_angstrom": [10.5, 10.5, 31.0], "elements": "O O Si O O O O Si Si O O Si O O O Si O O Si Si Si O O Si O O O Si O O Si Si O O O O O Si Si O O O Si Si O O Si O O Si O O O O O O O O O Si O Si Si O O O O Si Si O O Si O Hf O Hf O Hf Hf O O Hf Hf O O O O Hf O O O O O O O Hf O Hf O Hf O Hf O O Hf O O Hf O O O Hf O Hf O O O O O Hf O O O Hf O O O O Hf Hf O Hf Hf Hf O O O Hf O O O O O Hf O Lu O La Lu La O O O O O O O O O Lu O O O O O Lu O La La O La La Lu Lu", "tags": "011101000101001110010010000011001100010010101110111010100001101011110111112211121121222211222112111112122111222222221111121112121221121222211222111111111111111111111111111111", "positions_angstrom": [[2.293, 9.936, 7.349], [8.497, 3.183, 12.23], [5.808, 7.654, 12.239], [2.808, 4.955, 11.22], [10.026, 10.475, 7.554], [9.03, 6.402, 13.118], [7.614, 9.796, 6.245], [3.198, 8.731, 6.754], [0.568, 2.601, 8.822], [5.217, 2.308, 12.523], [9.346, 1.275, 5.457], [3.645, 9.685, 11.46], [1.461, 1.271, 8.83], [9.196, 4.045, 5.589], [2.618, 2.889, 12.876], [6.613, 6.088, 9.932], [9.976, 8.323, 11.59], [6.15, 9.936, 8.401], [1.002, 10.329, 8.248], [10.068, 2.583, 16.606], [3.392, 6.002, 7.631], [3.493, 7.612, 7.907], [6.34, 4.606, 10.391], [0.441, 7.893, 5.954], [5.853, 1.203, 6.439], [0.282, 7.858, 7.596], [1.754, 5.787, 7.697], [6.083, 5.442, 6.896], [8.163, 6.528, 10.438], [4.381, 10.354, 10.145], [0.398, 6.431, 8.406], [9.341, 2.633, 6.378], [5.629, 7.14, 10.694], [3.7, 2.676, 10.439], [2.081, 8.043, 5.682], [0.166, 2.857, 7.28], [4.703, 9.292, 6.273], [3.038, 4.07, 9.867], [6.062, 10.117, 6.784], [10.09, 9.16, 5.373], [0.452, 4.083, 12.177], [6.029, 2.026, 8.9], [2.021, 4.442, 12.59], [9.2, 10.286, 6.149], [0.697, 9.491, 9.583], [1.56, 3.768, 9.306], [2.804, 8.644, 16.306], [9.614, 5.577, 7.81], [2.998, 8.523, 17.962], [3.737, 2.095, 11.993], [9.912, 2.658, 9.999], [6.267, 6.156, 8.339], [8.59, 1.9, 16.591], [4.55, 5.86, 6.43], [3.146, 0.553, 12.234], [10.116, 6.56, 5.442], [7.469, 5.895, 6.123], [5.995, 3.833, 6.9], [8.076, 2.392, 7.358], [5.844, 0.428, 9.622], [6.883, 0.605, 10.83], [9.087, 5.544, 6.234], [9.993, 2.842, 11.658], [3.85, 4.76, 8.6], [7.408, 8.29, 12.184], [2.32, 8.687, 11.317], [5.67, 6.574, 13.378], [0.845, 8.33, 10.652], [6.465, 2.39, 7.382], [10.371, 1.435, 12.338], [0.707, 6.838, 9.943], [8.678, 7.257, 11.816], [6.485, 4.627, 21.917], [7.959, 0.571, 21.468], [4.623, 0.515, 23.618], [8.115, 1.777, 25.196], [1.215, 9.81, 19.918], [1.122, 6.055, 21.431], [2.779, 3.256, 20.508], [6.361, 2.928, 25.625], [4.607, 4.359, 20.151], [6.585, 2.437, 16.428], [9.861, 4.363, 24.094], [0.878, 2.161, 20.34], [4.622, 5.765, 23.612], [9.868, 0.486, 25.571], [1.112, 0.52, 23.613], [4.617, 7.024, 25.194], [1.235, 7.192, 19.663], [6.34, 7.141, 21.68], [9.871, 8.178, 25.623], [8.118, 8.493, 23.81], [4.62, 8.492, 23.805], [6.309, 9.848, 21.937], [8.488, 2.251, 20.469], [4.616, 1.777, 25.196], [4.524, 2.913, 16.082], [4.633, 5.937, 21.5], [6.168, 1.81, 21.328], [6.522, 3.41, 20.165], [6.445, 3.074, 18.261], [1.113, 1.778, 25.195], [1.514, 7.758, 15.919], [1.112, 3.244, 23.804], [1.114, 7.028, 25.19], [2.861, 9.799, 21.902], [2.871, 7.13, 21.639], [9.922, 3.542, 19.944], [6.372, 0.487, 25.568], [4.615, 3.239, 23.802], [2.865, 5.735, 25.556], [9.868, 9.615, 24.097], [8.111, 5.77, 23.613], [2.864, 4.358, 24.091], [8.113, 3.243, 23.806], [1.107, 5.768, 23.61], [2.878, 1.863, 21.948], [2.837, 4.637, 22.007], [7.995, 7.255, 19.829], [6.354, 8.533, 20.112], [2.743, 10.175, 15.786], [2.865, 8.175, 25.622], [3.113, 5.427, 17.051], [4.508, 0.646, 21.399], [9.883, 4.576, 21.804], [6.366, 5.735, 25.57], [9.902, 7.164, 21.562], [6.365, 8.177, 25.627], [2.83, 8.524, 20.077], [6.371, 9.61, 24.099], [8.123, 0.52, 23.615], [1.207, 0.541, 21.499], [8.14, 6.05, 21.47], [6.364, 4.362, 24.096], [9.629, 7.749, 17.751], [9.863, 2.929, 25.623], [2.865, 0.486, 25.564], [8.117, 7.025, 25.198], [2.864, 2.927, 25.622], [1.275, 4.641, 19.877], [9.846, 10.244, 21.9], [1.118, 8.495, 23.8], [9.862, 5.736, 25.566], [2.868, 9.611, 24.097], [0.922, 1.661, 16.694], [9.852, 8.513, 19.754], [6.111, 5.784, 16.773], [8.416, 10.474, 12.998], [6.714, 2.805, 11.161], [1.036, 5.885, 17.485], [4.27, 8.002, 15.866], [6.408, 8.186, 18.001], [5.708, 0.605, 16.611], [3.852, 1.79, 19.624], [9.117, 5.822, 16.017], [4.608, 7.153, 19.824], [10.248, 3.232, 15.097], [6.932, 3.711, 14.9], [10.265, 9.989, 14.142], [7.896, 6.302, 17.8], [4.771, 8.931, 12.35], [7.979, 9.844, 19.927], [2.356, 5.271, 13.876], [10.128, 3.669, 17.888], [8.136, 4.773, 19.745], [6.098, 9.156, 16.145], [7.704, 9.271, 14.841], [1.245, 1.113, 14.321], [4.64, 5.034, 14.962], [4.605, 9.724, 19.954], [9.725, 8.029, 15.312], [3.473, 1.396, 17.298], [8.754, 4.564, 14.312], [4.565, 6.763, 17.739]]}, "structure_after_r2SCAN": {"cell_angstrom": [10.5, 10.5, 31.0], "elements": "O O Si O O O O Si Si O O Si O O O Si O O Si Si Si O O Si O O O Si O O Si Si O O O O O Si Si O O O Si Si O O Si O O Si O O O O O O O O O Si O Si Si O O O O Si Si O O Si O Hf O Hf O Hf Hf O O Hf Hf O O O O Hf O O O O O O O Hf O Hf O Hf O Hf O O Hf O O Hf O O O Hf O Hf O O O O O Hf O O O Hf O O O O Hf Hf O Hf Hf Hf O O O Hf O O O O O Hf O Lu O La Lu La O O O O O O O O O Lu O O O O O Lu O La La O La La Lu Lu", "tags": "011101000101001110010010000011001100010010101110111010100001101011110111112211121121222211222112111112122111222222221111121112121221121222211222111111111111111111111111111111", "positions_angstrom": [[2.293, 9.936, 7.349], [8.423, 3.18, 12.113], [5.839, 7.777, 12.188], [2.796, 5.008, 11.157], [10.026, 10.475, 7.554], [8.933, 6.42, 12.956], [7.614, 9.796, 6.245], [3.198, 8.731, 6.754], [0.568, 2.601, 8.822], [5.153, 2.291, 12.539], [9.346, 1.275, 5.457], [3.628, 9.723, 11.441], [1.461, 1.271, 8.83], [9.196, 4.045, 5.589], [2.554, 2.969, 12.79], [6.593, 6.183, 9.926], [10.007, 8.332, 11.547], [6.15, 9.936, 8.401], [1.002, 10.329, 8.248], [9.884, 2.582, 16.33], [3.392, 6.002, 7.631], [3.493, 7.612, 7.907], [6.305, 4.736, 10.485], [0.441, 7.893, 5.954], [5.853, 1.203, 6.439], [0.282, 7.858, 7.596], [1.754, 5.787, 7.697], [6.083, 5.442, 6.896], [8.152, 6.648, 10.303], [4.351, 10.374, 10.107], [0.398, 6.431, 8.406], [9.341, 2.633, 6.378], [5.607, 7.261, 10.647], [3.741, 2.709, 10.42], [2.081, 8.043, 5.682], [0.166, 2.857, 7.28], [4.703, 9.292, 6.273], [3.038, 4.082, 9.848], [6.062, 10.117, 6.784], [10.09, 9.16, 5.373], [0.38, 4.131, 11.99], [6.029, 2.026, 8.9], [1.913, 4.503, 12.467], [9.2, 10.286, 6.149], [0.73, 9.474, 9.566], [1.567, 3.753, 9.304], [2.574, 8.657, 15.929], [9.614, 5.577, 7.81], [2.79, 8.716, 17.573], [3.682, 2.126, 11.972], [9.834, 2.712, 9.884], [6.267, 6.156, 8.339], [8.406, 1.897, 16.245], [4.55, 5.86, 6.43], [3.074, 0.597, 12.164], [10.116, 6.56, 5.442], [7.469, 5.895, 6.123], [5.995, 3.833, 6.9], [8.076, 2.392, 7.358], [5.82, 0.429, 9.611], [6.838, 0.637, 10.819], [9.087, 5.544, 6.234], [9.922, 2.879, 11.53], [3.85, 4.76, 8.6], [7.423, 8.406, 12.056], [2.348, 8.681, 11.306], [5.716, 6.715, 13.341], [0.876, 8.321, 10.642], [6.465, 2.39, 7.382], [10.337, 1.47, 12.15], [0.736, 6.83, 9.932], [8.662, 7.352, 11.694], [6.18, 4.913, 21.512], [7.653, 0.828, 21.046], [4.319, 0.806, 23.192], [7.811, 2.068, 24.771], [0.949, 10.113, 19.476], [0.815, 6.346, 21.02], [2.47, 3.545, 20.093], [6.057, 3.219, 25.2], [4.336, 4.709, 19.686], [6.377, 2.431, 16.122], [9.557, 4.654, 23.669], [0.585, 2.449, 19.983], [4.318, 6.056, 23.187], [9.564, 0.778, 25.146], [0.808, 0.812, 23.188], [4.313, 7.316, 24.769], [0.954, 7.479, 19.26], [6.051, 7.432, 21.277], [9.567, 8.469, 25.198], [7.814, 8.784, 23.385], [4.316, 8.783, 23.38], [5.989, 10.118, 21.501], [8.194, 2.535, 20.163], [4.312, 2.068, 24.772], [4.33, 2.917, 15.842], [4.346, 6.227, 21.103], [5.873, 2.089, 20.954], [6.198, 3.662, 19.771], [6.285, 3.083, 17.942], [0.809, 2.069, 24.77], [1.222, 7.857, 15.602], [0.808, 3.536, 23.379], [0.81, 7.319, 24.765], [2.575, 10.076, 21.476], [2.558, 7.411, 21.262], [9.606, 3.783, 19.585], [6.068, 0.778, 25.143], [4.311, 3.53, 23.377], [2.56, 6.026, 25.131], [9.564, 9.906, 23.672], [7.807, 6.062, 23.188], [2.56, 4.649, 23.666], [7.808, 3.535, 23.381], [0.802, 6.059, 23.185], [2.584, 2.144, 21.522], [2.552, 4.909, 21.575], [7.7, 7.545, 19.444], [6.054, 8.81, 19.676], [2.668, 10.168, 15.338], [2.561, 8.466, 25.197], [2.797, 5.468, 16.813], [4.215, 0.933, 20.974], [9.57, 4.868, 21.416], [6.062, 6.026, 25.144], [9.605, 7.452, 21.142], [6.061, 8.468, 25.202], [2.539, 8.784, 19.68], [6.067, 9.902, 23.674], [7.819, 0.811, 23.19], [0.908, 0.809, 21.076], [7.841, 6.333, 21.066], [6.06, 4.653, 23.671], [9.326, 7.932, 17.375], [9.559, 3.22, 25.198], [2.561, 0.777, 25.139], [7.813, 7.316, 24.773], [2.56, 3.218, 25.196], [0.939, 4.919, 19.482], [9.547, 10.506, 21.469], [0.813, 8.786, 23.375], [9.558, 6.028, 25.141], [2.564, 9.902, 23.672], [0.738, 1.662, 16.476], [9.564, 8.794, 19.312], [5.818, 5.787, 16.579], [8.236, 10.722, 12.943], [6.585, 2.862, 11.117], [0.712, 5.968, 17.133], [3.952, 7.845, 15.514], [6.077, 8.303, 17.594], [5.503, 0.608, 16.289], [3.637, 2.134, 19.254], [8.883, 5.855, 15.812], [4.299, 7.486, 19.493], [10.112, 3.266, 14.841], [6.736, 3.728, 14.619], [10.062, 10.111, 14.024], [7.605, 6.47, 17.487], [4.794, 9.051, 12.35], [7.666, 10.134, 19.479], [2.189, 5.38, 13.726], [9.881, 3.708, 17.561], [7.832, 5.035, 19.326], [5.72, 9.162, 15.699], [7.45, 9.386, 14.603], [1.14, 1.156, 14.139], [4.451, 5.056, 14.758], [4.299, 10.06, 19.468], [9.438, 8.112, 15.018], [3.332, 1.312, 17.073], [8.575, 4.6, 14.123], [4.254, 6.786, 17.493]]}, "run_times": ["melt and quench of 2 cells with the learned potential PET-MAD, 64 runs (174 atoms): 2,757 to 5,370 s each on 4 vCPUs (AMD EPYC, Intel Xeon).", "r²SCAN relaxation, 128 runs (174 atoms): 119 to 1,285 s each on 16 vCPUs (AMD EPYC, Intel Xeon).", "HSE06 single point, 3 runs (174 atoms): 583 to 1,109 s each on 16 vCPUs (AMD EPYC, Intel Xeon)."]}